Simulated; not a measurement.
{"formula": "Li4CuTaO6", "space_group": "C2", "property": "magnetic ordering temperature, exchange couplings and magnons", "method": {"name": "r²SCAN fit to collinear orders' energies, with a classical Monte Carlo", "program": "The DFT code and UppASD 6.0.2", "known_error": "Our tests had too few crystals with such spins to give its error."}, "notes": ["The couplings are from the energies of collinear orders, with the relaxed crystal held. 10 runs were made, in cells of up to 24 atoms. The k-meshes have 48 to 50 points.", "They are fitted to E = −Σ J e·e over pairs of unit vectors, so a positive J favours parallel spins. There are 5 couplings, out to 6.6 Å, which take in those of longer bonds. They have as many terms as there are energies, so nothing tests the fit.", "The magnons are from linear spin-wave theory without anisotropy.", "This fit gave KCuF₃ five times its measured temperature, so with spins on Cu its temperatures may be far too high.", "The Curie–Weiss temperature is much rougher than an ordering temperature, and can have the wrong sign where couplings compete.", "A coupling's neighbours are the number of such pairs that an atom of its first site has, on average.", "With the same couplings, quantum spins S would have mean-field and Curie–Weiss temperatures (S + 1)/S times as large as these classical ones.", "The values leave out spin–orbit coupling.", "The remaining notes are on the crystal's structure and ground state.", "r²SCAN can choose the wrong magnetic order, or give one to a crystal that really has none."], "caution": "The crystal's structure or ground state is in some doubt; see the notes after the results.", "values": {"neel_temperature_K": 39, "mean_field_temperature_K": 50, "curie_weiss_temperature_K": 14, "model_keeps_the_order": true, "magnon_bandwidth_meV": 17, "fastest_magnon_speed_km_per_s": 4.7, "slowest_magnon_speed_km_per_s": 2.4, "mean_spins_with_what_they_induce_μB": {"Cu": 2.0}, "chief_couplings": [{"pair": "Cu–Cu", "distance_Å": 5.09, "neighbours": 2, "spins": "parallel", "J_meV": 1.48}, {"pair": "Cu–Cu", "distance_Å": 5.09, "neighbours": 4, "spins": "parallel", "J_meV": 1.33}, {"pair": "Cu–Cu", "distance_Å": 5.09, "neighbours": 2, "spins": "opposed", "J_meV": 0.55}, {"pair": "Cu–Cu", "distance_Å": 5.91, "neighbours": 2, "spins": "opposed", "J_meV": -1.7}, {"pair": "Cu–Cu", "distance_Å": 6.59, "neighbours": 4, "spins": "opposed", "J_meV": -0.6}]}, "structure": {"cell": {"a": 5.085, "b": 8.821, "c": 5.104, "beta": 109.14}, "sites": [["Li", "2a", 0, 0, 0], ["Li", "2a", 0, 0.3141, 0], ["Li", "2a", 0, 0.6335, 0], ["Li", "2b", 0, 0.479, 0.5], ["Cu", "2b", 0, 0.1466, 0.5], ["Ta", "2b", 0, 0.8134, 0.5], ["O", "4c", 0.2254, 0.978, 0.7361], ["O", "4c", 0.2468, 0.8034, 0.2691], ["O", "4c", 0.2494, 0.1561, 0.2676]], "relaxed_in": "r²SCAN", "starting_structure": "a calculated one from the Open Quantum Materials Database"}, "ground_state": {"method": "r²SCAN", "program": "dft", "energy_above_hull_meV_per_atom": 34, "magnetic_order": "antiferromagnetic"}, "notes_on_the_results": {"notes": ["All of one atom's couplings add up to: Cu +13.0 meV. In such a sum each counts as positive where it favours this order. In the model, parallel spins lie 4.7 meV per spin above this order, with the structure held.", "In the model this order is stable against every small turn, so no spiral, canting or other order lies lower.", "The remaining notes are on the crystal's structure and ground state.", "Without a U, the gap in r²SCAN of a compound with moments on an open d shell can be several times too narrow."]}, "run_times": {"this_property": ["r²SCAN single point, 6 runs (24 atoms, spin-polarised): from 34 s (50 k-points) to 42 s (48 k-points) on 4 vCPUs (Intel Xeon), summing to 4.0 min.", "r²SCAN single point, 4 runs (24 atoms, 48 k-points, spin-polarised): 12 to 21 s each on 16 vCPUs (Intel Xeon), summing to 65 s.", "UppASD, classical Heisenberg Monte Carlo temperature scan with the model's ground state and spin waves (2 spins and 14 couplings per cell, supercells of some thousands of spins): 18 s on 16 vCPUs (AMD EPYC).", "Together these used 38 vCPU-minutes."]}}